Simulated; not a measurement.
{"property": "binding of a point defect to a dislocation", "host": "AlSb", "host_structure": "zinc-blende", "dislocation": "90° Shockley partial", "burgers_vector": "1/6⟨112⟩, 2.52 Å long", "line": "⟨110⟩", "glide_plane": "{111}", "core": "Al core", "form": "glide set, with the double-period reconstruction", "defect": "Sn in place of Al", "series": ["Substitutes for Al, and its vacancy, at the 90° Shockley partial (Al core; double period) in AlSb, by defect", "Sn in place of Al at the dislocations of AlSb, by dislocation"], "definition": "The defect's energy in the perfect crystal less that at its best place found at the core, each over the same cell without it, so that a positive value means attraction. The defect is defined by the atoms added and removed, and may take any shape. The main value has the Fermi level at the middle of each method's own gap, and on each side the charge that HSE06 makes stable there, among those found. The cores' own bands keep their filling.", "cell": "A periodic cell of 576 atoms, 17.5 Å long along the line, has two straight dislocations of opposite sign, joined by a ribbon of intrinsic stacking fault. Each lies 21 Å from the nearest other, and the cell was strained to cancel its mean stress, except along the line. The two cores are chemically unlike, and can carry opposite charges, which shifts each one's electrostatic potential. One dislocation takes the defect.", "method": "Plane-wave PAW DFT in our DFT code, at 0 K, with no vibrations or spin–orbit coupling. Every run has a cutoff of 330 eV (the middle of its fade, and below the program's default for many elements), with our DFT code's larger frozen core for Sb, and Gaussian smearing of 0.01 eV. r²SCAN relaxed the structures, at its own lattice. The values in HSE06 and a dielectric-dependent r²SCAN hybrid (9.7% exact exchange, which is 1/ε∞ in r²SCAN) are single points on those. Each supercell's energy follows our DFT code's search for lower electronic states, magnetic ones included. The reference is a perfect supercell of 576 atoms with the same length along the line. Forces are under 0.02 eV/Å, at the k-point (¼, ¼, ¼). Charged cells have Kumagai and Oba's correction, with r²SCAN's static permittivity (a mean of 11.6), and the two cells are aligned by the potential at the atoms farthest from the cores. A charge counts only where our own test finds its carriers bound to the defect, and not spread through the cell or along a core. A carrier that only a hybrid's own relaxation would trap is missed.", "search": "At the core the learned potential PET-MAD made 64 relaxations, from unlike sites and from random leaps. At each charge of the main search another learned potential relaxed 44 starts. DFT relaxed 17 structures: the lowest of those and some sites picked for their strain or bonding, and at other charges its own lowest and some with a bond opened. The perfect crystal was searched likewise, with 8 in DFT.", "known_errors": "This kind of calculation missed its small check against measurements. In Si, r²SCAN binds neutral O 44% and neutral B 90% more strongly than measured, and neutral Au 53% more weakly, though measurements average over sites. A weaker check of sites, mostly against images of nitride alloys, passed with 9 of 10: in eight cases in GaN, AlN and diamond (four from one experiment) r²SCAN puts the solute on the observed side of the core, as its size alone would, and in GaN it picks the dislocation that gathers more Al, but not the one that gathers more Mg. Binding energies in other hosts, and the charge levels, are unchecked. In 15 repeats, a cell with 1.8 times the atoms changed r²SCAN's binding by 0.025 eV (3%) on average, and by up to 0.08 eV (20%) for a charged dopant in GaAs. In 5, a longer line changed it by 0.016 eV (1%) on average. In 29 random cases, two searches from different seeds, one twice as wide and neither with exchanges of atoms, gave main values within 0.05 eV in 25. For a vacancy and an interstitial in SiC they differed by 0.6 and 0.7 eV (19 and 66%). In 6 cases the energy at some charge differed by over 0.1 eV, so the other charges and the levels are less sure. On 67 bindings in 14 semiconductors, r²SCAN in VASP differed by 0.024 eV (2%) on average, and at most by 0.18 eV (43%), for Cu in InP. That leaves out five in which VASP ended in another spin state, and those in which it gave no value. In 58 tests of r²SCAN, PBEsol and RPBE on small cells, these settings gave forces within 0.5% of those at 600 eV with the default cores.", "doubts": ["A charged defect's binding here includes the electrostatic potential of a charged line, which depends on the distance to the other core, and in a real crystal on its screening."], "charge": {"at_the_core": 1, "in_the_perfect_crystal": 1}, "binding_energy_eV": {"r²SCAN": 0.94, "HSE06": 0.92, "dielectric-dependent r²SCAN hybrid": 0.97}, "agreement": "All find attraction. They span 0.05 eV, or 5% of their mean size.", "by_charge": {"+2": {"r²SCAN at the core": "1 Al + 3 Sb at 2.77–2.88 Å, 1.0 μB, but not stable while the clean core is neutral, so the core itself may hold these carriers", "r²SCAN in the perfect crystal": "not calculated"}, "+1": {"r²SCAN at the core": "1 Al + 3 Sb at 2.77–2.88 Å, 0.0 μB", "r²SCAN in the perfect crystal": "4 Sb at 2.82 Å, 0.0 μB", "binding_eV": {"r²SCAN": 0.94, "HSE06": 0.92}}, "0": {"r²SCAN at the core": "changes the other dislocation's bonds, probably by passing carriers to it", "r²SCAN in the perfect crystal": "4 Sb at 2.88–2.89 Å, 1.0 μB"}, "−1": {"r²SCAN at the core": "changes the other dislocation's bonds, probably by passing carriers to it", "r²SCAN in the perfect crystal": "3 Sb + 3 Al at 2.84–3.23 Å, 0.0 μB"}, "−3": {"r²SCAN at the core": "not calculated", "r²SCAN in the perfect crystal": "leaves electrons in a band"}}, "charge_levels": {"about": "Transitions between the charges that count, in eV above the perfect crystal's valence edge, so with no shallow, hydrogen-like ones. HSE06 has only the charges that r²SCAN makes stable, or nearly so, in or near its gap, at the core or in the crystal. The core's are given only within the window in which the clean core stays neutral, as judged by the clean array's bands and by opening a bond to trap two carriers.", "r²SCAN": {"crystal's_gap": 1.52, "in_the_perfect_crystal": {"+1/0": 1.19, "0/−1": 1.46}, "window": [0.31, 0.85], "at_the_core": "none found", "binding_eV_with_the_Fermi_level_at_the_window's_ends": [0.94, 0.94]}, "HSE06": {"crystal's_gap": 1.79, "in_the_perfect_crystal": {"+1/0": 1.44, "0/−1": 1.6}, "window": [0.37, 1.15], "at_the_core": "none found", "binding_eV_with_the_Fermi_level_at_the_window's_ends": [0.92, 0.92]}}, "by_place": {"about": "r²SCAN's binding at each unlike place that it relaxed, with the charge +1 there and in the perfect crystal.", "columns": ["x from the core's middle (Å)", "y", "the clean site's volume (% over the crystal's)", "nearest atoms", "binding (eV)"], "rows": [[-3.0, 0.3, 0.2, "1 Al + 3 Sb at 2.77–2.88 Å", 0.94], [0.8, 0.3, -2.1, "1 Al + 3 Sb at 2.74–2.88 Å", 0.94], [3.0, 0.3, 1.4, "1 Al + 3 Sb at 2.77–2.88 Å", 0.93], [-0.8, 0.3, -2.8, "1 Al + 3 Sb at 2.73–2.87 Å", 0.92], [2.4, 3.8, -5.2, "4 Sb at 2.79–2.81 Å", 0.32], [-0.2, -3.3, 5.9, "4 Sb at 2.84–2.90 Å", 0.29], [10.1, -10.6, 0.0, "4 Sb at 2.82 Å", 0.01, "between the dislocations"]]}, "structures_in_r²SCAN": {"about": "Of the main states. Atoms are given in Å from the guest, with z along the line, and at the core y normal to {111}. The crystal's nearest neighbours are 2.68 Å apart. A Löwdin charge depends on its basis, and suits only a comparison of the two places.", "clean_core": {"period_ang": 8.74, "in_8.74_ang_of_line": {"rings_of_3_4_5_or_7_atoms": {"5": 4, "7": 8}, "atoms_without_their_four_usual_neighbours": {"Al bonded to 1 Al and 3 Sb": 4}}, "shortest_and_longest_bonds_ang": {"Al–Sb": [2.62, 2.8], "Al–Al": [2.6, 2.6]}, "least_and_greatest_bond_angle_deg": [91, 136]}, "at_the_core": {"ang_from_the_core's_middle": 3.1, "side": "level with its middle", "clean_site's_Voronoi_volume_percent_over_the_crystal's": 0.2, "clean_site's_neighbours": {"Al": 1, "Sb": 3}, "electron's_potential_energy_at_the_clean_site_over_the_far_atoms'_eV": 0.83, "nearest_atoms": "1 Al + 3 Sb at 2.77–2.88 Å", "ang_off_its_site": 0.1, "host_atoms_that_moved_over_0.3_bonds": 0, "Lowdin_charge_e": 0.12, "moment_added_to_the_cell_muB": 0.0, "charge_correction_eV": 0.05, "atoms": ["Sn 0.00 0.00 0.00", "Al 2.49 0.02 1.21", "Sb -0.67 2.72 -0.31", "Sb -1.58 -1.12 2.06", "Sb -1.28 -1.05 -2.35", "Al 1.85 3.52 -0.42", "Sb 3.88 -1.06 -0.75", "Al -0.26 -0.19 4.16", "Al -0.94 -3.75 1.90", "Sb 2.99 2.58 1.77", "Al -1.87 3.46 1.94", "Sb 2.22 -1.09 3.66", "Al -4.06 -0.17 1.93", "Sb 0.56 -4.45 -0.27", "Al -0.90 -3.73 -2.43", "Al -3.88 -0.16 -2.42", "Al -0.24 -0.19 -4.65", "Al -1.87 3.44 -2.56", "Sb 3.03 2.54 -2.62", "Sb -0.61 2.49 4.07"]}, "in_the_perfect_crystal": {"nearest_atoms": "4 Sb at 2.82 Å", "ang_off_its_site": 0.0, "host_atoms_that_moved_over_0.3_bonds": 0, "Lowdin_charge_e": 0.19, "moment_added_to_the_cell_muB": 0.0, "charge_correction_eV": 0.06, "atoms": ["Sn 0.00 0.00 0.00", "Sb 1.33 -0.94 2.30", "Sb 1.33 -0.94 -2.30", "Sb -2.66 -0.94 0.00", "Sb 0.00 2.82 0.00", "Al -0.02 0.02 -4.42", "Al -0.02 0.02 4.42", "Al -1.29 3.59 -2.23", "Al -3.82 0.02 -2.23", "Al -3.82 0.02 2.23", "Al -1.29 3.60 2.23", "Al 3.84 0.02 -2.19", "Al 3.84 0.02 2.19", "Al -2.53 -3.63 0.00", "Al 1.27 -3.63 2.19", "Al 1.27 -3.63 -2.19", "Al 2.58 3.59 0.00"]}}, "run_times": ["r²SCAN relaxation of the host alone in the dipole's cell, with a search for lower electronic states, in our DFT code (576 atoms): 659 s on 32 vCPUs (AMD EPYC).", "a search of a defect's sites and shapes, with the learned potential PET-MAD, 2 runs (576 atoms): 174 to 281 s each on 16 vCPUs (AMD EPYC 9755).", "r²SCAN relaxation of the defect in the dipole's cell, with a search for lower electronic states, in our DFT code, 17 runs (576 atoms): 36 to 115 s each on one H100.", "relaxations with a learned potential, and not DFT, 8 runs (576 atoms): 2 to 7 s each on one shared H100.", "HSE06 single point of the defect in the dipole's cell, with a search for lower electronic states, in our DFT code, 2 runs (576 atoms): 63 to 69 s each on one H100.", "HSE06 single point of the host alone in the dipole's cell, with a search for lower electronic states, in our DFT code (576 atoms): 63 s on one H100.", "r²SCAN relaxation of carriers that the clean core traps, in the dipole's cell, with a search for lower electronic states, in our DFT code, 2 runs (576 atoms): 35 to 84 s each on one H100.", "HSE06 single point of carriers that the clean core traps, in the dipole's cell, with a search for lower electronic states, in our DFT code (576 atoms): 69 s on one H100.", "dielectric-dependent r²SCAN hybrid single point of the defect in the dipole's cell, with a search for lower electronic states, in our DFT code (576 atoms): 92 s on one H100.", "dielectric-dependent r²SCAN hybrid single point of the host alone in the dipole's cell, with a search for lower electronic states, in our DFT code (576 atoms): 90 s on one H100.", "r²SCAN relaxation of the host alone in the perfect supercell, with a search for lower electronic states, in our DFT code (576 atoms): 31 s on one H100.", "r²SCAN relaxation of the defect in the perfect supercell, with a search for lower electronic states, in our DFT code, 8 runs (576 atoms): 37 to 116 s each on one H100.", "HSE06 single point of the defect in the perfect supercell, with a search for lower electronic states, in our DFT code, 3 runs (576 atoms): 64 to 71 s each on one H100.", "HSE06 single point of the host alone in the perfect supercell, with a search for lower electronic states, in our DFT code (576 atoms): 67 s on one H100.", "dielectric-dependent r²SCAN hybrid single point of the defect in the perfect supercell, with a search for lower electronic states, in our DFT code (576 atoms): 93 s on one H100.", "dielectric-dependent r²SCAN hybrid single point of the host alone in the perfect supercell, with a search for lower electronic states, in our DFT code (576 atoms): 93 s on one H100."]}